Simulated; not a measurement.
{"formula": "Pd2Al", "space_group": "Pnma", "property": "relaxed structure and ground state", "method": {"name": "PBE+D3", "program": "dft", "in_general": "The crystal is relaxed with density functional theory in a plane-wave PAW code, using PBE+D3, with spin. That is PBE, a GGA functional, with the D3(BJ) correction for dispersion forces. DFT starts from a learned potential's guess (PET-MAD or PET-OMat) where that lies near the starting structure, and from the starting structure too where the guess goes far. A few collinear magnetic orders are tried wherever a moment survives, and the relaxation keeps the starting symmetry unless such an order lowers it. All this is at 0 K, for perfectly ordered crystals, without zero-point energy, spin–orbit coupling or a Hubbard U."}, "values": {"volume_Å3_per_atom": 14.14, "density_g_per_cm3": 9.38, "formation_energy_eV_per_atom": -0.841, "band_gap_eV": 0.0, "magnetic_order": "none"}, "structure": {"cell": {"a": 5.388, "b": 4.061, "c": 7.757}, "sites": [["Pd", "4c", 0.0415, 0.25, 0.2126], ["Pd", "4c", 0.1663, 0.25, 0.567], ["Al", "4c", 0.1943, 0.25, 0.8956]], "relaxed_in": "PBE+D3", "starting_structure": "a calculated one from the Materials Project", "before_relaxation": {"space_group": "Pnma", "cell": {"a": 5.42, "b": 4.072, "c": 7.813}, "sites": [["Pd", "4c", 0.0426, 0.25, 0.2118], ["Pd", "4c", 0.1658, 0.25, 0.5661], ["Al", "4c", 0.1946, 0.25, 0.8949]]}}, "notes_on_the_results": {"notes": ["Relaxed Pd₂Al: space group Pnma, 12 atoms in the primitive cell, 14.14 Å³ per atom, 9.38 g/cm³", "Neighbours: Pd1 has 5 Al (2 at 2.54, 1 at 2.59 and 2 at 2.86 Å) and 8 Pd at 2.76 to 2.96 Å. Pd2 has 5 Al at 2.54 to 2.86 Å and 8 Pd at 2.81 to 2.96 Å. Al has 10 Pd at 2.54 to 2.86 Å. The shortest Al–Al distance is 3.34 Å.", "Formation energy: −0.841 eV per atom, from fcc Pd (space group Fm-3m) and fcc Al (space group Fm-3m).", "Magnetism: no moments. No lower state came from starting with parallel spins.", "Band gap (PBE+D3): none, so it is a metal. The density of states at the Fermi level, averaged over about 0.1 eV, is 0.39 per eV per atom."]}, "run_times": {"this_calculation": ["PBE+D3 single point, 5 runs (12 atoms): from 9 s (210 k-points, spin-polarised, light settings) to 32 s (540 k-points) on 4 vCPUs (AMD EPYC), summing to 91 s.", "PBE+D3 relaxation, 2 runs (12 atoms): 7 s (240 k-points, 6 steps) and 23 s (540 k-points, 4 steps) on 16 vCPUs.", "PBE+D3 single point with band energies (12 atoms, 280 k-points, bands at 240 k-points): 6 s on 16 vCPUs (AMD EPYC).", "s-dftd3, D3 dispersion energies at several volumes (12 atoms): 1 s on 4 vCPUs (AMD EPYC).", "Together these used 16 vCPU-minutes."]}}